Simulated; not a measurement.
{"formula": "Bi2MgHfO6", "space_group": "P2_1/c", "property": "core-level binding energy in X-ray photoemission", "of": {"line": "Mg 2p3/2"}, "method": {"name": "HSE06 without the valence electrons' spin–orbit coupling, with a core electron taken out of one atom in a supercell of 80 atoms, and the valence electrons relaxed (ΔSCF)", "program": "dft", "known_error": "In our tests without moments, this calculation in HSE06 missed 25 measured lines of B to Ti by 0.45 eV on average, mostly on the low side."}, "notes": ["The hole leaves the supercell charged. The DFT code adds 0.36 eV for its periodic images, with the electrons' permittivity of 5.5 to 5.8 that it gives in r²SCAN.", "Counted from the valence band's top, an energy tells as much of that top as of the atom's charge, and a spectrum that is counted from the Fermi level would lie higher.", "The energies are the calculation's own, with no measured line to set their scale. In the supercell, the DFT code's search for a lower state of the electrons was off. Satellites, vibrations and surfaces are left out.", "The remaining notes are on the crystal's structure and ground state.", "With spin–orbit coupling a gap in r²SCAN is usually too narrow, so it needn't be nearer the real one than the gap without."], "values": {"binding_energy_from_the_valence_band_top_eV": 47.61, "counted_from": "the valence band's top"}, "structure": {"cell": {"a": 5.535, "b": 5.847, "c": 9.692, "beta": 124.5}, "sites": [["Bi", "4e", 0.241, 0.0409, 0.7506], ["Mg", "2a", 0, 0, 0], ["Hf", "2d", 0.5, 0, 0.5], ["O", "4e", 0.1339, 0.1878, 0.4473], ["O", "4e", 0.2653, 0.6951, 0.4455], ["O", "4e", 0.3642, 0.0343, 0.2507]], "relaxed_in": "r²SCAN", "starting_structure": "a calculated one from the Alexandria database"}, "ground_state": {"method": "r²SCAN", "program": "dft", "energy_above_hull_meV_per_atom": 48, "magnetic_order": "none"}, "notes_on_the_results": {"notes": ["The same calculation in plain r²SCAN gives 49.45 eV. Part of that difference is the core's own, and alike in all of the element's crystals.", "The remaining notes are on the crystal's structure and ground state.", "Without spin–orbit coupling, a wide gap in r²SCAN of an oxide of Bi is typically within about 10% of the measured edge of absorption."]}, "run_times": {"this_property": ["HSE06 single point (20 atoms, 16 k-points): 24 s on 16 vCPUs (Intel Xeon).", "r²SCAN DFPT permittivity and Born charges with their ground state (20 atoms, 36 k-points, further k-points of its own for the field's response): 15 s on 16 vCPUs (AMD EPYC).", "pydefect, image-charge correction: 2 s on 4 vCPUs (AMD EPYC).", "HSE06 ΔSCF core-level binding energy from a ground state and a spin-polarised core-hole run (80 atoms, 4 k-points): 17 min on 32 vCPUs (Intel Xeon).", "r²SCAN single point (20 atoms, 16 k-points): 5 s on 4 vCPUs (AMD EPYC).", "r²SCAN ΔSCF core-level binding energy from a ground state and a spin-polarised core-hole run (80 atoms, 4 k-points): 1.9 min on 16 vCPUs (Intel Xeon).", "Together these used 9.7 vCPU-hours."]}}